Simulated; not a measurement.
{"formula": "AgPdAs2O7", "space_group": "C2", "property": "magnetic ordering temperature, exchange couplings and magnons", "method": {"name": "r²SCAN fit to collinear orders' energies, with a classical Monte Carlo", "program": "The DFT code and UppASD 6.0.2", "known_error": "On insulators in our tests, it came within a quarter of the measured ordering temperature for 8 of 17, and was mostly too high."}, "notes": ["These values belong to the calculated collinear order, which may well not be the real one, and another order would have others.", "The couplings are from the energies of collinear orders, with the relaxed crystal held. 10 runs were made, in cells of up to 22 atoms. The k-meshes have 72 to 75 points.", "They are fitted to E = −Σ J e·e over pairs of unit vectors, so a positive J favours parallel spins. There are 5 couplings, out to 7.8 Å, which take in those of longer bonds. The fit has no separate term for one bond within that reach, at 7.66 Å, so its coupling is either missing or taken in by others. They have as many terms as there are energies, so nothing tests the fit.", "The model leaves out anisotropy, which can hold a collinear order against a small gain.", "The Curie–Weiss temperature is much rougher than an ordering temperature, and can have the wrong sign where couplings compete.", "A coupling's neighbours are the number of such pairs that an atom of its first site has, on average.", "With the same couplings, quantum spins S would have mean-field and Curie–Weiss temperatures (S + 1)/S times as large as these classical ones.", "The remaining notes are on the crystal's structure and ground state.", "r²SCAN can choose the wrong magnetic order, or give one to a crystal that really has none."], "caution": "Some of these results are doubtful; see the notes after them.", "values": {"neel_temperature_K": null, "mean_field_temperature_K": null, "curie_weiss_temperature_K": -80, "model_keeps_the_order": false, "magnon_bandwidth_meV": null, "mean_spins_with_what_they_induce_μB": {"Pd": 1.0}, "chief_couplings": [{"pair": "Pd–Pd", "distance_Å": 4.74, "neighbours": 2, "spins": "opposed", "J_meV": 0.53}, {"pair": "Pd–Pd", "distance_Å": 5.59, "neighbours": 4, "spins": "parallel", "J_meV": 0.97}, {"pair": "Pd–Pd", "distance_Å": 6.91, "neighbours": 2, "spins": "parallel", "J_meV": -0.84}, {"pair": "Pd–Pd", "distance_Å": 6.98, "neighbours": 4, "spins": "opposed", "J_meV": -5.98}, {"pair": "Pd–Pd", "distance_Å": 7.76, "neighbours": 2, "spins": "opposed", "J_meV": 0.03}]}, "structure": {"cell": {"a": 6.909, "b": 8.795, "c": 4.739, "beta": 98.82}, "sites": [["Ag", "2a", 0, 0, 0], ["Pd", "2a", 0, 0.6092, 0], ["As", "4c", 0.222, 0.272, 0.417], ["O", "2b", 0, 0.1992, 0.5], ["O", "4c", 0.1263, 0.7872, 0.2697], ["O", "4c", 0.1935, 0.4344, 0.2375], ["O", "4c", 0.2256, 0.6163, 0.7777]], "relaxed_in": "r²SCAN", "starting_structure": "a calculated one from the Open Quantum Materials Database"}, "ground_state": {"method": "r²SCAN", "program": "dft", "energy_above_hull_meV_per_atom": 60, "magnetic_order": "antiferromagnetic"}, "notes_on_the_results": {"notes": ["All of one atom's couplings add up to: Pd +25.0 meV. In such a sum each counts as positive where it favours this order. In the model, parallel spins lie 23 meV per spin above this order, with the structure held.", "Cooled in UppASD, the model ends in a spiral or canted state, 0.54 meV per spin below this order. That gain is 4.2% of the cooled state's energy. In that state the Pd–Pd pairs at 5.59 Å that are parallel in this order have a mean cosine of +0.42, and the Pd–Pd pairs at 6.91 Å that are parallel in this order have a mean cosine of −0.65.", "In a classical Monte Carlo (UppASD) the cooled state orders at 63 K, against 101 K in mean field. Since that state isn't the collinear order that was calculated, neither of its temperatures is given as a value.", "The remaining notes are on the crystal's structure and ground state.", "Without a U, the gap in r²SCAN of a compound with moments on an open d shell can be several times too narrow."]}, "run_times": {"this_property": ["r²SCAN single point, 10 runs (22 atoms, spin-polarised): from 14 s (75 k-points) to 29 s (72 k-points) on 16 vCPUs (AMD EPYC), summing to 3.8 min.", "UppASD, classical Heisenberg Monte Carlo temperature scan with the model's ground state (2 spins and 14 couplings per cell, supercells of some thousands of spins): 60 s on 16 vCPUs (AMD EPYC).", "Together these used 76 vCPU-minutes."]}}